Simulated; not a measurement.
{"formula": "LaFe2GeP", "space_group": "I4mm", "property": "magnetic ground state among collinear orders", "method": {"name": "r²SCAN", "program": "dft", "known_error": "On metals of V to Ni other than oxides and halides in our tests, it told rightly whether a magnet has a net moment or is an antiferromagnet in 82 of 96, made strong magnets' net moments 14% too large on average, and gave moments to 13 of 22 that have no magnetic order. Its competing phases and elements may have used any of our builds. Put on one zero, their energies agreed within 0.13 meV per atom in nine of ten, but about one magnetic run in fifty ended in another state."}, "notes": ["The moments are spins alone, and a site's is that within a sphere whose radius is about 0.4 of its atom's shortest bond.", "r²SCAN puts the magnetic metals Cr, Fe and Co too low in energy beside many of their compounds, so one that has been made can seem unstable, most of all where that element is among its competing phases.", "Plain r²SCAN's moments in the antiferromagnetic metals that we tested were about right where the measured ones are large, but 1 to 2 μB too high where those are about 2 μB or less. Plain r²SCAN also gives moments, small or large, to many metals that have no magnetic order."], "caution": "Some of these results are doubtful; see the notes after them.", "structure": {"cell": {"a": 4.027, "c": 10.695}, "sites": [["La", "2a", 0, 0, 0], ["Fe", "4b", 0, 0.5, 0.2374], ["Ge", "2a", 0, 0, 0.3619], ["P", "2a", 0, 0, 0.6341]], "relaxed_in": "r²SCAN", "starting_structure": "a calculated one, made by putting other elements into a structure from the Materials Project or the Crystallography Open Database and relaxing it with the learned potential PET-OMat"}, "values": {"magnetic_order": "antiferromagnetic", "kind_of_order_is_decided_in_this_method": true, "net_moment_μB_per_formula_unit": 0.0, "site_moments_μB": {"Fe": [2.43, -2.43]}, "list_of_orders": [{"order": "the ground state's order (spins opposed in half of the Fe–Fe pairs at 2.83 Å, all of the bridged Fe–Fe pairs at 4.00 Å, all of the other Fe–Fe pairs at 4.00 Å and all of the Fe–Fe pairs at 5.37 Å)", "energy_meV_per_magnetic_atom": -18.7}, {"order": "spins opposed in none of the Fe–Fe pairs at 2.83 Å, none of the bridged Fe–Fe pairs at 4.00 Å, none of the other Fe–Fe pairs at 4.00 Å and all of the Fe–Fe pairs at 5.37 Å", "energy_meV_per_magnetic_atom": -5.1}, {"order": "parallel spins", "energy_meV_per_magnetic_atom": 0}, {"order": "spins opposed in all of the Fe–Fe pairs at 2.83 Å, none of the bridged Fe–Fe pairs at 4.00 Å, none of the other Fe–Fe pairs at 4.00 Å and none of the Fe–Fe pairs at 5.37 Å", "energy_meV_per_magnetic_atom": 76}]}, "ground_state": {"method": "r²SCAN", "program": "dft", "energy_above_hull_meV_per_atom": 110}, "notes_on_the_results": {"notes": ["By their coarse meshes of k-points, the list's energies can be several meV off.", "Spins are opposed in half of the Fe–Fe pairs at 2.85 Å and in all at 4.03 Å.", "This is the lowest state found from nine collinear starts. The list's distances and energies, per Fe, are from rougher runs with fewer k-points, on the structure relaxed from parallel spins. With the two compared states relaxed and with the full k-points, this state lies 76 meV per Fe below parallel spins. The list leaves out further states, from +5.3 up.", "In its magnetic order, a distortion strains the crystal by up to 1.4%, which is averaged out in the structure that is given."]}}